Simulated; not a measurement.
{"formula": "CrMn5Fe2", "space_group": "I4/mmm", "property": "magnetocrystalline anisotropy and orbital moments", "method": {"name": "r²SCAN with spin–orbit coupling, in the projected form, by second variation, summed by tetrahedra, without the spins' canting", "program": "dft", "known_error": "On 20 ferromagnetic metals in our tests, given their measured structures and orders, it had the measured easy direction for 16 and the anisotropy constant within a factor of two for 10, but another order can reverse its sign. r²SCAN has no unique form for spins that can tilt. On 60 random magnets with small cells, in the DFT code but with smearing, older PAW data and coarser k-meshes, the spin–orbit part in its multicollinear form, which we trust less, differed from the projected form's by a median of 21%, and had the other sign for 6."}, "notes": ["The anisotropy is for 0 K, and includes the dipolar energy. We haven't tested the orbital moments against measurements.", "The remaining notes are on the crystal's structure and ground state.", "r²SCAN puts the magnetic metals Cr, Fe and Co too low in energy beside many of their compounds, so one that has been made can seem unstable, most of all where that element is among its competing phases.", "r²SCAN can give a metal moments that are too large, or that the real one lacks, and can choose the wrong order.", "r²SCAN's large moments on Mn made several metals' volumes over 5% too large in our tests."], "structure": {"cell": {"a": 5.502, "c": 6.993}, "sites": [["Cr", "2a", 0, 0, 0], ["Mn", "2b", 0, 0, 0.5], ["Mn", "8f", 0.25, 0.25, 0.25], ["Fe", "4c", 0, 0.5, 0]], "relaxed_in": "r²SCAN", "starting_structure": "a calculated one from the Alexandria database"}, "values": {"anisotropy_constant_MJ_per_m3": -1.84, "anisotropy_energy_meV_per_magnetic_atom": -0.15, "easy_plane_at_right_angles_to": "c", "direction_is_clear_of_the_k_point_error": true, "field_that_turns_it_out_of_the_plane_T": 3.9, "spin_magnetisation_T": 1.2, "orbital_moments_μB": {"spins along c": {"Cr": -0.018, "Mn1": 0.004, "Mn2": 0.009, "Fe": 0.032}, "spins along a": {"Cr": -0.017, "Mn1": 0.007, "Mn2": 0.008, "Fe": 0.048}}}, "ground_state": {"method": "r²SCAN", "program": "dft", "energy_above_hull_meV_per_atom": 39, "magnetic_order": "ferrimagnetic"}, "notes_on_the_results": {"notes": ["In the calculated order, spins are opposed in all of the Cr–Mn2 pairs at 2.62 Å and in none of the Fe–Mn2 pairs at 2.62 Å. An element's sites are numbered as they come in the structure. The real crystal's pattern can be another.", "Spin–orbit coupling is added to the collinear state by second variation. In r²SCAN the spin moments within atomic spheres are Cr −3.19, Mn1 −3.78, Mn2 3.36, Fe 2.47 μB. The magnetic atoms are taken to be those of Cr, Mn1, Mn2 and Fe.", "The spins lie in the plane at right angles to c. Along c they cost 0.152 meV per magnetic atom more, so K = −1.84 MJ/m³.", "In meV per magnetic atom, the energy along a less that along c is made of −0.146 from spin–orbit coupling in second variation with smearing, −0.001 from removing the smearing and −0.005 from the dipolar fields between the atoms (without a sample's shape). Half the change in each element's spin–orbit energy is Cr +0.001, Mn +0.006, Fe −0.152. That splits what two elements cause together equally between them, and would add up to the first part if second order were exact.", "Orbital moments are means over a site's atoms, projected on orthogonalised (Löwdin) atomic orbitals, in second variation, and positive where parallel to the atom's spin.", "As a magnet it has no easy axis, and so no magnetic hardness.", "The dipolar part is summed over the spin density of the run without spin–orbit coupling. It leaves out each atom's field on itself, taking an atom to be all the points that lie nearest to it. With touching spheres as the atoms, it would be −0.006 meV per magnetic atom, in place of −0.005.", "In its projected form, r²SCAN sees the spin density only along the direction that is being tested, so a tilt of the spins away from that direction has no exchange field. Symmetry lets the spins cant when they lie along some of these directions. The projected form leaves out the energy of that canting, which can exceed the whole anisotropy, and reverse its sign.", "The finest k-mesh has 2,744 points. The directions' energies are summed on it by tetrahedra, which have no smearing but converge more slowly with the k-mesh. The density, the spin and orbital moments and the elements' shares have a Gaussian smearing of 0.1 eV. The PAW data and the cutoff, of 561 eV, are the defaults of the DFT code."]}, "run_times": {"this_property": ["r²SCAN single point (8 atoms, 7×7×7 k-mesh, spin-polarised): 18 s on 4 vCPUs (Intel Xeon).", "NumPy and SciPy, dipolar sum over the spin density: 4 s on 4 vCPUs (Intel Xeon).", "r²SCAN single point with force-theorem magnetic anisotropy, continued from the converged state (8 atoms, 7×7×7 k-mesh, 14×14×14 k-mesh for the non-self-consistent bands, spin-polarised): 3.0 min on 4 vCPUs (Intel Xeon).", "Together these used 13 vCPU-minutes."]}}